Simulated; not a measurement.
{"formula": "SrYAu2Ga2", "space_group": "P-3m1", "property": "plasma frequency and Fermi velocity", "method": {"name": "r²SCAN", "program": "The DFT code and BoltzTraP2 26.3.1", "known_error": "In our tests on 28 metals, its plasma frequencies missed the measured ones by 13% in the median and were mostly too high, most of all in the magnets Fe and FeSn, at 1.7 and 2.6 times the measured."}, "notes": ["BoltzTraP2 interpolated the bands from 184 irreducible k-points. The sums over the Fermi surface are at 300 K, without spin–orbit coupling. The plasma frequency is Drude's, unscreened. All electrons are taken to have one mean free path λ, which isn't calculated. Correlations that make electrons heavier are left out."], "structure": {"cell": {"a": 4.578, "c": 7.576}, "sites": [["Sr", "1a", 0, 0, 0], ["Y", "1b", 0, 0, 0.5], ["Au", "2d", "1/3", "2/3", 0.2963], ["Ga", "2d", "1/3", "2/3", 0.7064]], "relaxed_in": "r²SCAN", "starting_structure": "a calculated one from the Alexandria database"}, "values": {"plasma_frequency_eV": 4.14, "rms_fermi_velocity_1e5_m_per_s": 5.71, "resistivity_times_mean_free_path_1e-16_ohm_m2": 17.3, "lowest_plasma_frequency_eV": 3.33, "highest_plasma_frequency_eV": 4.49, "resistivity_times_mean_free_path_along_best_axis_1e-16_ohm_m2": 15.7, "resistivity_times_mean_free_path_along_worst_axis_1e-16_ohm_m2": 21.7}, "ground_state": {"method": "r²SCAN", "program": "dft", "energy_above_hull_meV_per_atom": 0, "magnetic_order": "none"}, "notes_on_the_results": {"notes": ["The plasma frequency is 4.49 eV in the ab plane and 3.33 along c, with a root mean square of 4.14. On their own k-mesh, these sums have 0.46 states per eV and atom at the Fermi level.", "The resistivity times λ is 15.7 × 10⁻¹⁶ Ω m² in the ab plane and 21.7 along c, with a harmonic mean of 17.3."]}, "run_times": {"this_property": ["r²SCAN single point with band energies, 2 runs (6 atoms, 450 k-points): 18 s (bands at 72 k-points) and 27 s (bands at 184 k-points) on 4 vCPUs (AMD EPYC).", "r²SCAN single point with band energies (6 atoms, 450 k-points, bands at 320 k-points): 10 s on 16 vCPUs (AMD EPYC).", "BoltzTraP2, band interpolation and Boltzmann transport, 2 runs (6 atoms, 5 bands): 7 s (72 irreducible k-points) and 9 s (184 irreducible k-points) on 4 vCPUs (AMD EPYC).", "Together these used 6.7 vCPU-minutes."]}}